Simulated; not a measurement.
{"material": "amorphous SiO₂/largely crystalline HfO₂ with an oxide layer of 75% V and 25% Mg", "family": "dipole layers between amorphous silica and largely crystalline hafnia", "design": {"dopant": "Mg", "codopant": "V", "share": 75}, "added_cations_1e14_per_cm2": {"Mg": 1.81, "V": 5.44}, "method": "Learned potentials made this structure. NEP89 quenched the two films, and PET-MAD relaxed them, and then, with every mass set to 25 u, melted the middle of the stack at 5000 K, held it at 3200 K for 4.5 ps, cooled it to 1400 K in 9 ps and then to 100 K, and relaxed it. r²SCAN at 500 eV (PAW, Γ point, dipole correction) then relaxed it for up to 12 steps, towards 0.12 eV/Å. Atoms tagged 0 stayed where the potentials put them, and those tagged 2 moved as one body. The undoped stacks' and crystalline oxides' values were calculated beforehand in the DFT code, with the same PAW files. A threshold shift is the vacuum step of a blank, which is the same stack with a layer of HfO₂, less this stack's.", "check_against_measurements": "This method missed its check: for six elements, differences between mean shifts were 0.32 V off, where 0.25 was allowed and predicting no change gives 0.44. That supports a large change's direction, and not its size. The other quantities are unchecked. No measured shift was compared for V.", "limits": "There is no silicon channel, gate metal or fixed charge, and the layer was put at the interface by hand. The potentials have no explicit long-range electrostatics. PET-MAD's energies favour large dipoles more than r²SCAN's do, so it probably exaggerates differences between layers. The slab's free faces can set its gap. The melt's height is fixed by an assumed volume for each oxide, which the added thickness mostly repeats.", "note": "This is one small glass. Its step scatters from glass to glass by 0.6 to 1.2 V, depending on the layer, so only the mean of many is a prediction. A state's shares are as the DFT code divides it among the atoms, and another division would give other shares.", "zero_of_the_shifts": "The blank only adds HfO₂ to HfO₂, which should shift nothing, yet its vacuum step lies 0.26 ± 0.05 V from that of the stack with no layer, for an unknown cause. So the zero of these shifts is unsure by about that much, and those from the blank were mostly more negative than the measured ones. This layer's mean shift is negative from the blank and positive from the stack with no layer, so the calculation doesn't show which way it moves a threshold.", "threshold_shift_of_all_cells_V": {"mean": -0.154, "standard_error": 0.07, "cells": 122, "mean_from_the_stack_with_no_layer": 0.121}, "r2SCAN": {"vacuum_step_hafnia_less_silica_eV": -0.956, "slab_gap_eV": 1.607, "highest_filled_state_shares": {"Si": 0.0, "O": 0.95, "Hf": 0.05, "V": 0.0, "Mg": 0.0}, "lowest_empty_state_shares": {"Si": 0.0, "O": 0.25, "Hf": 0.02, "V": 0.73, "Mg": 0.0}, "threshold_shift_V": -1.136, "largest_force_left_eV_per_angstrom": 0.105, "dopants": {"Mg": {"effective_coordination_number": 4.44, "oxygen_bond_angstrom": 1.99, "share_of_its_oxygens_on_Si": 0.33, "share_of_its_oxygens_on_Hf": 0.44}, "V": {"effective_coordination_number": 3.71, "oxygen_bond_angstrom": 1.72, "share_of_its_oxygens_on_Si": 0.32, "share_of_its_oxygens_on_Hf": 0.36}}, "Si_O_Si_bridges": 44, "oxygens_on_one_Si": 8, "O_O_bonds": 0}, "structure_from_the_learned_potentials": {"cell_angstrom": [10.5, 10.5, 29.0], "elements": "Si O Si Si Si O O O O Si O O Si O O O O O Si O O Si O O Si Si O Si O Si O O O O Si O O Si O Si O O O Si Si O Si Si Si O Si O O O Si O O O O O O O O Si O O O O O Si O O O Hf Hf Hf Hf Hf Hf O Hf O Hf O O O O O Hf Hf O O O O Hf O O O Hf O O O O O Hf O O O O Hf Hf Hf Hf O O O O O O O O Hf O Hf O O O Hf O O O O Hf O O O O Hf O Hf O O Hf O V O V O O O O O O Mg Mg O O O O V V V O O O O V O O", "tags": "1111011000111011111000110010011000100100011110010011110001100100001101111212212111112121222112222111121212112122121122111121122111221122222212221111111111111111111111111", "positions_angstrom": [[8.709, 8.446, 11.787], [9.379, 9.78, 12.393], [5.963, 7.428, 11.541], [2.726, 7.962, 9.227], [8.864, 7.868, 6.208], [10.077, 1.877, 11.858], [2.261, 7.634, 10.778], [5.533, 2.681, 6.545], [7.373, 4.471, 5.905], [2.384, 2.802, 8.761], [5.194, 1.66, 13.343], [9.272, 3.862, 10.175], [5.26, 4.494, 11.439], [10.433, 10.126, 8.436], [3.476, 9.447, 9.35], [9.048, 1.379, 9.638], [8.713, 8.46, 10.157], [3.303, 1.694, 9.531], [7.784, 7.483, 9.243], [9.747, 3.645, 5.256], [7.304, 3.575, 8.349], [9.928, 2.061, 5.636], [5.892, 5.866, 12.062], [5.32, 4.379, 17.282], [4.35, 5.27, 8.665], [6.373, 3.944, 7.056], [2.202, 8.603, 13.314], [0.784, 9.171, 7.424], [3.167, 4.187, 8.546], [2.516, 4.707, 12.755], [1.063, 4.932, 12.014], [6.188, 0.344, 5.526], [8.029, 0.079, 7.372], [1.421, 7.861, 8.109], [10.062, 2.462, 10.346], [2.064, 2.247, 7.297], [4.922, 0.519, 7.879], [6.024, 1.573, 11.902], [10.311, 8.581, 6.287], [8.949, 4.845, 6.038], [3.718, 6.763, 8.744], [3.028, 6.229, 13.031], [7.176, 8.204, 12.3], [8.529, 4.516, 8.909], [4.281, 0.413, 9.386], [1.906, 10.106, 6.741], [2.13, 1.106, 6.164], [9.091, 0.86, 12.712], [5.07, 1.144, 6.379], [5.334, 5.141, 7.396], [1.758, 3.715, 15.558], [4.542, 8.107, 11.951], [5.32, 0.659, 10.688], [8.055, 5.923, 9.51], [7.746, 10.481, 5.766], [3.649, 1.097, 5.58], [9.071, 6.394, 5.533], [5.248, 4.873, 9.895], [6.162, 3.163, 11.54], [9.815, 1.931, 7.265], [0.899, 1.515, 5.166], [2.145, 3.683, 13.972], [9.45, 4.824, 7.595], [9.256, 0.728, 8.204], [8.181, 7.773, 7.693], [7.981, 8.925, 5.326], [3.738, 4.088, 11.89], [7.526, 1.061, 12.252], [8.751, 1.072, 5.049], [3.003, 7.657, 12.247], [6.282, 7.648, 9.925], [1.013, 2.755, 9.666], [3.583, 6.06, 18.293], [7.094, 9.131, 23.522], [5.338, 7.452, 18.569], [8.844, 6.547, 22.423], [5.341, 1.296, 22.42], [3.622, 4.768, 19.869], [5.342, 6.545, 22.424], [8.989, 6.292, 20.134], [7.135, 4.851, 19.826], [0.79, 10.064, 15.312], [8.8, 2.251, 18.656], [1.981, 2.294, 16.297], [1.84, 10.426, 23.892], [8.873, 3.75, 20.157], [0.097, 5.139, 21.944], [1.827, 6.262, 20.271], [0.093, 9.134, 23.523], [1.842, 6.546, 22.428], [0.089, 10.388, 21.939], [1.748, 0.977, 20.237], [0.099, 3.242, 18.427], [3.59, 10.383, 21.936], [0.093, 3.882, 23.525], [7.094, 2.409, 22.133], [1.84, 2.732, 23.948], [5.31, 6.264, 20.27], [8.652, 7.579, 18.536], [5.264, 1.042, 20.206], [0.071, 8.365, 18.443], [8.844, 7.983, 23.95], [0.473, 6.351, 14.351], [5.342, 10.424, 23.893], [7.004, 10.113, 19.8], [0.094, 7.664, 22.133], [0.142, 0.594, 18.001], [9.081, 1.993, 16.571], [8.84, 10.425, 23.897], [3.604, 10.074, 19.8], [8.844, 1.296, 22.422], [3.593, 9.132, 23.521], [0.068, 9.974, 19.812], [1.842, 7.986, 23.951], [5.319, 8.963, 20.064], [0.625, 5.797, 18.014], [7.094, 10.382, 21.937], [3.592, 7.658, 22.135], [7.093, 6.219, 18.375], [8.748, 8.998, 20.029], [3.456, 0.792, 18.201], [5.445, 2.353, 18.487], [0.092, 2.416, 22.13], [1.841, 2.223, 18.647], [1.862, 8.969, 20.078], [7.093, 7.658, 22.134], [8.839, 5.174, 23.894], [1.938, 7.491, 18.623], [8.948, 0.988, 20.243], [3.607, 8.598, 18.289], [5.342, 2.732, 23.947], [3.589, 5.131, 21.941], [0.141, 4.775, 19.855], [5.414, 3.728, 20.054], [7.09, 5.132, 21.939], [3.592, 2.409, 22.133], [5.34, 5.173, 23.897], [3.591, 3.88, 23.524], [8.844, 2.733, 23.95], [1.84, 1.298, 22.419], [1.838, 3.701, 20.179], [5.343, 7.983, 23.948], [7.093, 3.88, 23.522], [1.842, 5.175, 23.904], [1.94, 8.846, 15.072], [3.533, 3.247, 18.488], [5.532, 2.745, 14.766], [7.12, 3.074, 14.803], [7.228, 3.425, 18.331], [0.185, 4.246, 15.769], [9.552, 7.115, 12.189], [3.319, 9.562, 15.562], [4.742, 4.299, 14.798], [3.403, 0.88, 16.281], [9.086, 3.136, 14.914], [8.835, 9.812, 16.433], [5.056, 6.85, 16.404], [5.088, 1.909, 16.224], [2.544, 4.995, 16.157], [4.377, 5.326, 16.383], [0.319, 6.076, 16.284], [9.876, 0.473, 16.227], [9.322, 6.699, 16.497], [1.566, 7.562, 16.314], [9.426, 1.227, 14.254], [6.988, 8.698, 18.23], [10.255, 5.713, 12.959], [7.058, 0.974, 18.363], [9.196, 4.57, 13.452]]}, "structure_after_r2SCAN": {"cell_angstrom": [10.5, 10.5, 29.0], "elements": "Si O Si Si Si O O O O Si O O Si O O O O O Si O O Si O O Si Si O Si O Si O O O O Si O O Si O Si O O O Si Si O Si Si Si O Si O O O Si O O O O O O O O Si O O O O O Si O O O Hf Hf Hf Hf Hf Hf O Hf O Hf O O O O O Hf Hf O O O O Hf O O O Hf O O O O O Hf O O O O Hf Hf Hf Hf O O O O O O O O Hf O Hf O O O Hf O O O O Hf O O O O Hf O Hf O O Hf O V O V O O O O O O Mg Mg O O O O V V V O O O O V O O", "tags": "1111011000111011111000110010011000100100011110010011110001100100001101111212212111112121222112222111121212112122121122111121122111221122222212221111111111111111111111111", "positions_angstrom": [[8.737, 8.407, 11.726], [9.436, 9.722, 12.33], [5.998, 7.387, 11.529], [2.725, 7.96, 9.199], [8.864, 7.868, 6.208], [10.127, 1.834, 11.797], [2.261, 7.598, 10.728], [5.533, 2.681, 6.545], [7.373, 4.471, 5.905], [2.384, 2.802, 8.761], [5.221, 1.612, 13.223], [9.281, 3.867, 10.166], [5.332, 4.459, 11.383], [10.433, 10.126, 8.436], [3.464, 9.446, 9.332], [9.024, 1.395, 9.621], [8.691, 8.492, 10.104], [3.298, 1.685, 9.529], [7.774, 7.481, 9.228], [9.747, 3.645, 5.256], [7.304, 3.575, 8.349], [9.928, 2.061, 5.636], [5.943, 5.822, 12.044], [5.4, 4.406, 17.019], [4.35, 5.27, 8.665], [6.373, 3.944, 7.056], [2.2, 8.547, 13.179], [0.784, 9.171, 7.424], [3.167, 4.187, 8.546], [2.555, 4.635, 12.574], [1.142, 4.872, 11.77], [6.188, 0.344, 5.526], [8.029, 0.079, 7.372], [1.421, 7.861, 8.109], [10.066, 2.464, 10.313], [2.064, 2.247, 7.297], [4.922, 0.519, 7.879], [6.08, 1.538, 11.81], [10.311, 8.581, 6.287], [8.949, 4.845, 6.038], [3.718, 6.763, 8.744], [3.063, 6.146, 12.914], [7.22, 8.157, 12.28], [8.528, 4.519, 8.906], [4.272, 0.403, 9.369], [1.906, 10.106, 6.741], [2.13, 1.106, 6.164], [9.133, 0.8, 12.61], [5.07, 1.144, 6.379], [5.334, 5.141, 7.396], [1.789, 3.644, 15.321], [4.568, 8.054, 11.915], [5.352, 0.631, 10.624], [8.061, 5.926, 9.509], [7.746, 10.481, 5.766], [3.649, 1.097, 5.58], [9.071, 6.394, 5.533], [5.3, 4.895, 9.857], [6.24, 3.129, 11.454], [9.815, 1.931, 7.265], [0.899, 1.515, 5.166], [2.14, 3.573, 13.736], [9.45, 4.824, 7.595], [9.256, 0.728, 8.204], [8.181, 7.773, 7.693], [7.981, 8.925, 5.326], [3.801, 4.019, 11.752], [7.571, 1.002, 12.154], [8.751, 1.072, 5.049], [3.032, 7.586, 12.165], [6.277, 7.631, 9.91], [1.008, 2.757, 9.635], [3.627, 6.002, 17.987], [7.158, 9.062, 23.232], [5.408, 7.419, 18.275], [8.908, 6.478, 22.133], [5.405, 1.226, 22.13], [3.669, 4.711, 19.582], [5.406, 6.475, 22.134], [9.057, 6.236, 19.824], [7.185, 4.818, 19.529], [0.871, 10.059, 15.144], [8.84, 2.212, 18.423], [2.024, 2.234, 16.061], [1.905, 10.356, 23.601], [8.915, 3.699, 19.902], [0.161, 5.069, 21.653], [1.902, 6.192, 19.98], [0.157, 9.064, 23.232], [1.906, 6.476, 22.137], [0.153, 10.318, 21.648], [1.81, 0.906, 19.962], [0.148, 3.192, 18.169], [3.654, 10.313, 21.646], [0.157, 3.812, 23.234], [7.158, 2.339, 21.842], [1.904, 2.662, 23.658], [5.369, 6.21, 19.96], [8.714, 7.542, 18.234], [5.314, 0.976, 19.923], [0.142, 8.313, 18.16], [8.908, 7.913, 23.659], [0.551, 6.226, 14.091], [5.406, 10.354, 23.603], [7.065, 10.05, 19.516], [0.158, 7.594, 21.842], [0.232, 0.547, 17.747], [9.101, 1.962, 16.371], [8.904, 10.355, 23.607], [3.661, 10.011, 19.523], [8.908, 1.226, 22.132], [3.657, 9.062, 23.231], [0.134, 9.906, 19.54], [1.906, 7.916, 23.661], [5.382, 8.899, 19.781], [0.69, 5.727, 17.747], [7.158, 10.312, 21.647], [3.656, 7.588, 21.845], [7.164, 6.184, 18.068], [8.804, 8.932, 19.731], [3.494, 0.737, 17.935], [5.499, 2.304, 18.241], [0.156, 2.346, 21.839], [1.897, 2.169, 18.388], [1.926, 8.897, 19.81], [7.158, 7.589, 21.843], [8.904, 5.104, 23.604], [2.0, 7.44, 18.356], [9.019, 0.911, 19.969], [3.662, 8.542, 18.012], [5.407, 2.662, 23.656], [3.653, 5.061, 21.651], [0.191, 4.706, 19.587], [5.465, 3.682, 19.778], [7.154, 5.063, 21.648], [3.656, 2.339, 21.843], [5.404, 5.104, 23.606], [3.655, 3.811, 23.234], [8.908, 2.663, 23.66], [1.904, 1.228, 22.128], [1.899, 3.636, 19.904], [5.407, 7.913, 23.657], [7.157, 3.81, 23.232], [1.906, 5.105, 23.613], [2.006, 8.838, 14.91], [3.59, 3.207, 18.192], [5.581, 2.734, 14.595], [7.163, 3.09, 14.592], [7.276, 3.386, 18.06], [0.218, 4.174, 15.548], [9.592, 7.064, 12.024], [3.418, 9.525, 15.347], [4.727, 4.235, 14.559], [3.471, 0.85, 16.026], [9.119, 3.106, 14.731], [8.892, 9.771, 16.245], [5.07, 6.832, 16.097], [5.153, 1.88, 16.041], [2.553, 4.951, 15.884], [4.393, 5.316, 16.152], [0.403, 5.998, 16.032], [9.913, 0.45, 16.02], [9.416, 6.644, 16.206], [1.639, 7.495, 16.055], [9.482, 1.174, 14.138], [7.042, 8.658, 17.933], [10.308, 5.625, 12.712], [7.117, 0.933, 18.106], [9.267, 4.471, 13.21]]}, "run_times": ["melt and quench of 2 cells with the learned potential PET-MAD, 64 runs (169 atoms): 4,422 to 5,879 s each on 4 vCPUs (AMD EPYC).", "r²SCAN relaxation, 128 runs (169 atoms): 109 to 1,428 s each on 16 vCPUs (AMD EPYC, Intel Xeon).", "HSE06 single point, 4 runs (169 atoms): 686 to 1,022 s each on 16 vCPUs (AMD EPYC)."]}